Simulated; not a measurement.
{"material": "amorphous SiO₂/largely crystalline HfO₂ with an oxide layer of 50% Eu and 50% Zr", "family": "dipole layers between amorphous silica and largely crystalline hafnia", "design": {"dopant": "Zr", "codopant": "Eu", "share": 50}, "added_cations_1e14_per_cm2": {"Eu": 3.63, "Zr": 3.63}, "method": "Learned potentials made this structure. NEP89 quenched the two films, and PET-MAD relaxed them, and then, with every mass set to 25 u, melted the middle of the stack at 5000 K, held it at 3200 K for 4.5 ps, cooled it to 1400 K in 9 ps and then to 100 K, and relaxed it. r²SCAN in VASP at 420 eV (PAW, Γ point, dipole correction) then relaxed it for up to 12 steps, towards 0.12 eV/Å. Atoms tagged 0 stayed where the potentials put them, and those tagged 2 moved as one body. A threshold shift is the vacuum step of a blank, which is the same stack with a layer of HfO₂, less this stack's. The learned potential is poor for open 4f shells, so it melted Y in place of Eu, and only the DFT relaxation tells the two apart. There Eu is trivalent, with its 4f electrons held in the core, so their levels are left out of the gap. Our DFT code has no PAW file of Eu, Gd or Yb with 4f in the core, so VASP calculated these cells. The undoped ones are our DFT code's.", "check_against_measurements": "This method missed its check: for six elements, differences between mean shifts were 0.32 V off, where 0.25 was allowed and predicting no change gives 0.44. That supports a large change's direction, and not its size. The other quantities are unchecked. No measured shift was compared for Eu. No measured shift was compared for Zr.", "limits": "There is no silicon channel, gate metal or fixed charge, and the layer was put at the interface by hand. The potentials have no explicit long-range electrostatics. PET-MAD's energies favour large dipoles more than r²SCAN's do, so it probably exaggerates differences between layers. The slab's free faces can set its gap. The melt's height is fixed by an assumed volume for each oxide, which the added thickness mostly repeats.", "note": "This is one small glass. Its step scatters from glass to glass by 0.6 to 1.2 V, depending on the layer, so only the mean of many is a prediction. A state's shares are of its weight inside VASP's PAW spheres, and another division would give other shares.", "zero_of_the_shifts": "The blank only adds HfO₂ to HfO₂, which should shift nothing, yet its vacuum step lies 0.26 ± 0.05 V from that of the stack with no layer, for an unknown cause. So the zero of these shifts is unsure by about that much, and those from the blank were mostly more negative than the measured ones.", "threshold_shift_of_all_cells_V": {"mean": -0.274, "standard_error": 0.07, "cells": 127, "mean_from_the_stack_with_no_layer": -0.013}, "r2SCAN": {"vacuum_step_hafnia_less_silica_eV": -0.784, "slab_gap_eV": 4.063, "highest_filled_state_shares": {"Si": 0.0, "O": 0.91, "Hf": 0.05, "Zr": 0.0, "Eu": 0.04}, "lowest_empty_state_shares": {"Si": 0.02, "O": 0.1, "Hf": 0.0, "Zr": 0.84, "Eu": 0.03}, "threshold_shift_V": -0.821, "largest_force_left_eV_per_angstrom": 0.081, "dopants": {"Eu": {"effective_coordination_number": 4.96, "oxygen_bond_angstrom": 2.285, "share_of_its_oxygens_on_Si": 0.16, "share_of_its_oxygens_on_Hf": 0.58}, "Zr": {"effective_coordination_number": 4.91, "oxygen_bond_angstrom": 2.054, "share_of_its_oxygens_on_Si": 0.41, "share_of_its_oxygens_on_Hf": 0.35}}, "Si_O_Si_bridges": 43, "oxygens_on_one_Si": 10, "O_O_bonds": 0}, "structure_from_the_learned_potentials": {"cell_angstrom": [10.5, 10.5, 30.0], "elements": "Si Si O O Si O O Si O Si Si Si O O O O Si Si O O O O Si O O O O O Si O Si O O O O O Si O Si O Si O O O O O O O O O Si O Si Si Si Si O Si O O O O O Si Si O O O O O O Si O Hf O Hf O O O O O O O O O Hf O Hf Hf O O O O O O Hf Hf O Hf Hf O O O O O O Hf Hf O Hf Hf Hf O O Hf O Hf O O Hf O Hf O O Hf Hf O Hf O O O O O O Hf O O O O Hf O Hf O O O O O O O Zr Zr Eu Eu O O O Zr O O Eu O O O Eu Zr O", "tags": "0110000100011010001011010101101001010110101110000001011100011110110101012221211111212112122112121111211222211121222122222222121122211122112211111111111111111111111111", "positions_angstrom": [[4.136, 7.156, 6.671], [9.278, 9.86, 13.082], [7.322, 2.496, 11.24], [8.192, 3.64, 8.989], [0.783, 10.255, 6.323], [3.46, 0.611, 9.355], [5.888, 6.121, 8.889], [6.682, 8.704, 12.814], [10.328, 5.417, 8.268], [1.398, 2.364, 6.816], [1.23, 7.497, 6.242], [1.918, 5.38, 13.664], [0.08, 9.718, 13.955], [1.045, 3.868, 6.392], [2.843, 2.599, 10.672], [9.166, 0.664, 9.188], [3.33, 0.616, 7.747], [4.938, 7.411, 9.286], [6.263, 10.216, 12.297], [4.761, 0.127, 7.208], [1.689, 0.467, 17.199], [2.325, 6.577, 12.636], [5.347, 4.935, 7.867], [3.156, 0.242, 11.992], [4.253, 4.158, 8.776], [8.018, 9.034, 13.744], [7.31, 9.97, 7.424], [1.267, 7.088, 10.283], [8.897, 7.803, 11.218], [4.71, 5.647, 6.552], [8.519, 3.334, 10.531], [0.608, 2.029, 8.197], [0.932, 1.259, 5.687], [1.085, 0.636, 10.423], [3.703, 7.352, 8.23], [2.582, 5.068, 10.502], [5.804, 9.42, 7.492], [4.794, 4.102, 11.447], [9.424, 5.306, 12.759], [8.168, 1.87, 7.042], [10.498, 1.471, 9.598], [9.794, 10.191, 6.919], [5.91, 4.479, 13.734], [8.875, 0.955, 13.021], [5.526, 8.074, 13.684], [0.265, 6.257, 5.798], [1.03, 7.616, 7.871], [5.348, 8.243, 6.424], [2.071, 10.156, 7.341], [5.714, 8.797, 8.996], [7.937, 3.423, 7.416], [9.978, 2.623, 10.612], [8.584, 0.428, 7.666], [2.653, 0.98, 10.681], [3.671, 3.923, 10.278], [2.614, 6.588, 11.023], [6.418, 3.913, 7.239], [10.377, 4.962, 6.705], [2.784, 7.264, 5.814], [4.073, 7.281, 10.692], [9.345, 7.324, 9.727], [9.549, 6.854, 12.407], [8.211, 6.385, 16.756], [0.256, 6.779, 9.036], [4.609, 3.786, 13.033], [9.447, 9.29, 11.561], [2.973, 2.084, 7.118], [7.276, 7.83, 11.522], [0.846, 8.879, 5.472], [0.429, 4.693, 13.159], [8.918, 4.305, 6.461], [7.165, 4.145, 14.694], [3.566, 0.318, 24.464], [10.186, 7.315, 23.001], [6.052, 2.066, 22.701], [9.25, 2.176, 20.151], [6.05, 5.565, 22.708], [5.003, 3.864, 20.92], [5.921, 2.108, 17.948], [9.634, 5.381, 18.739], [4.433, 6.093, 16.0], [10.066, 1.105, 15.935], [0.801, 9.064, 22.708], [4.774, 7.389, 20.89], [0.799, 5.566, 22.714], [2.931, 5.034, 16.846], [7.552, 0.051, 16.65], [2.273, 2.066, 24.093], [7.589, 1.908, 16.882], [8.815, 3.814, 24.469], [8.776, 2.071, 22.505], [6.786, 5.897, 19.258], [3.868, 9.418, 18.48], [3.528, 2.073, 22.509], [9.98, 6.866, 20.864], [10.186, 3.816, 22.998], [7.644, 9.889, 20.816], [10.348, 3.878, 16.11], [6.159, 5.939, 17.356], [5.877, 2.173, 20.009], [6.051, 9.065, 22.706], [4.838, 2.18, 13.296], [1.419, 5.784, 17.916], [3.527, 9.064, 22.512], [3.564, 3.815, 24.467], [8.773, 5.565, 22.512], [2.272, 5.564, 24.098], [4.005, 5.546, 20.342], [3.877, 1.947, 19.462], [3.35, 8.883, 20.272], [2.272, 9.064, 24.096], [2.355, 2.018, 20.627], [8.815, 0.318, 24.459], [8.813, 7.315, 24.471], [7.521, 9.064, 24.094], [9.594, 0.313, 20.943], [10.189, 0.316, 22.992], [6.374, 3.814, 24.519], [3.523, 5.565, 22.511], [7.523, 2.066, 24.089], [3.563, 7.315, 24.466], [4.939, 0.316, 22.994], [6.376, 0.317, 24.519], [1.123, 3.814, 24.525], [8.342, 5.395, 20.347], [7.521, 5.564, 24.096], [7.557, 2.522, 14.646], [10.113, 5.831, 16.805], [1.126, 0.316, 24.519], [1.123, 7.318, 24.528], [6.373, 7.316, 24.521], [1.687, 5.774, 15.21], [7.578, 1.039, 19.693], [5.554, 0.269, 20.922], [4.935, 3.815, 22.994], [8.775, 9.062, 22.511], [7.6, 3.49, 20.311], [10.076, 4.012, 20.896], [0.801, 2.067, 22.706], [4.936, 7.313, 22.995], [6.08, 7.884, 17.013], [0.85, 5.677, 19.981], [2.305, 0.069, 20.706], [2.315, 4.313, 20.402], [1.754, 1.701, 14.32], [3.156, 4.289, 13.582], [8.76, 4.643, 11.453], [6.825, 4.252, 16.254], [7.866, 8.646, 19.459], [6.835, 1.478, 12.828], [3.251, 0.55, 13.979], [4.543, 8.32, 15.56], [8.104, 8.596, 17.34], [2.52, 9.306, 14.962], [8.501, 4.9, 14.061], [4.297, 5.277, 18.375], [0.748, 9.728, 15.842], [2.578, 3.083, 16.983], [0.758, 2.141, 19.393], [10.25, 2.421, 14.252], [4.594, 0.262, 15.467], [10.326, 8.095, 16.641], [2.346, 7.08, 20.146], [3.895, 0.872, 17.5], [0.658, 2.245, 17.331], [9.113, 2.374, 18.085]]}, "structure_after_r2SCAN": {"cell_angstrom": [10.5, 10.5, 30.0], "elements": "Si Si O O Si O O Si O Si Si Si O O O O Si Si O O O O Si O O O O O Si O Si O O O O O Si O Si O Si O O O O O O O O O Si O Si Si Si Si O Si O O O O O Si Si O O O O O O Si O Hf O Hf O O O O O O O O O Hf O Hf Hf O O O O O O Hf Hf O Hf Hf O O O O O O Hf Hf O Hf Hf Hf O O Hf O Hf O O Hf O Hf O O Hf Hf O Hf O O O O O O Hf O O O O Hf O Hf O O O O O O O Zr Zr Eu Eu O O O Zr O O Eu O O O Eu Zr O", "tags": "0110000100011010001011010101101001010110101110000001011100011110110101012221211111212112122112121111211222211121222122222222121122211122112211111111111111111111111111", "positions_angstrom": [[4.136, 7.156, 6.671], [9.492, 10.003, 13.032], [7.476, 2.749, 11.379], [8.192, 3.64, 8.989], [0.783, 10.255, 6.323], [3.46, 0.611, 9.355], [5.888, 6.121, 8.889], [6.862, 8.859, 12.795], [10.328, 5.417, 8.268], [1.398, 2.364, 6.816], [1.23, 7.497, 6.242], [2.169, 5.553, 13.653], [0.301, 9.937, 13.91], [1.045, 3.868, 6.392], [2.954, 2.623, 10.726], [9.166, 0.664, 9.188], [3.33, 0.616, 7.747], [4.938, 7.411, 9.286], [6.448, 10.352, 12.22], [4.761, 0.127, 7.208], [2.067, 0.748, 17.093], [2.456, 6.765, 12.619], [5.347, 4.935, 7.867], [3.268, 0.249, 11.962], [4.253, 4.158, 8.776], [8.213, 9.213, 13.703], [7.31, 9.97, 7.424], [1.287, 7.066, 10.268], [9.041, 7.906, 11.216], [4.71, 5.647, 6.552], [8.641, 3.462, 10.52], [0.608, 2.029, 8.197], [0.932, 1.259, 5.687], [1.13, 0.684, 10.447], [3.703, 7.352, 8.23], [2.643, 5.094, 10.578], [5.804, 9.42, 7.492], [4.935, 4.225, 11.378], [9.708, 5.406, 12.645], [8.168, 1.87, 7.042], [10.514, 1.462, 9.601], [9.794, 10.191, 6.919], [6.184, 4.561, 13.659], [9.072, 1.086, 12.921], [5.705, 8.268, 13.678], [0.265, 6.257, 5.798], [1.03, 7.616, 7.871], [5.348, 8.243, 6.424], [2.071, 10.156, 7.341], [5.714, 8.797, 8.996], [7.937, 3.423, 7.416], [10.045, 2.654, 10.581], [8.584, 0.428, 7.666], [2.708, 1.011, 10.696], [3.738, 3.964, 10.306], [2.655, 6.645, 11.013], [6.418, 3.913, 7.239], [10.377, 4.962, 6.705], [2.784, 7.264, 5.814], [4.104, 7.331, 10.682], [9.385, 7.391, 9.71], [9.728, 6.976, 12.403], [8.708, 6.558, 16.534], [0.256, 6.779, 9.036], [4.843, 3.936, 12.974], [9.652, 9.375, 11.528], [2.973, 2.084, 7.118], [7.435, 7.947, 11.532], [0.846, 8.879, 5.472], [0.719, 4.846, 13.087], [8.918, 4.305, 6.461], [7.451, 4.221, 14.604], [4.112, 0.717, 24.306], [10.732, 7.715, 22.843], [6.598, 2.466, 22.543], [9.779, 2.554, 20.038], [6.596, 5.965, 22.55], [5.549, 4.268, 20.785], [6.452, 2.385, 17.836], [10.131, 5.776, 18.623], [4.869, 6.282, 15.886], [10.345, 1.381, 15.897], [1.346, 9.463, 22.55], [5.296, 7.77, 20.737], [1.344, 5.966, 22.556], [3.416, 5.27, 16.778], [7.99, 0.201, 16.665], [2.819, 2.466, 23.935], [8.125, 2.048, 16.82], [9.36, 4.214, 24.311], [9.321, 2.471, 22.347], [7.332, 6.229, 19.083], [4.344, 9.671, 18.274], [4.074, 2.472, 22.351], [10.536, 7.254, 20.721], [10.731, 4.215, 22.84], [8.153, 10.291, 20.743], [10.762, 4.115, 15.993], [6.63, 6.132, 17.227], [6.412, 2.559, 19.878], [6.596, 9.464, 22.547], [5.018, 2.328, 13.208], [1.927, 6.044, 17.816], [4.072, 9.463, 22.354], [4.11, 4.215, 24.309], [9.318, 5.964, 22.354], [2.818, 5.964, 23.939], [4.518, 5.911, 20.218], [4.417, 2.384, 19.347], [3.872, 9.217, 20.112], [2.818, 9.464, 23.938], [2.886, 2.407, 20.494], [9.36, 0.718, 24.301], [9.359, 7.715, 24.313], [8.067, 9.464, 23.935], [10.145, 0.706, 20.811], [10.735, 0.716, 22.834], [6.919, 4.214, 24.36], [4.069, 5.964, 22.353], [8.069, 2.466, 23.931], [4.109, 7.714, 24.308], [5.484, 0.716, 22.836], [6.921, 0.717, 24.36], [1.669, 4.214, 24.366], [8.866, 5.766, 20.216], [8.067, 5.964, 23.938], [7.792, 2.587, 14.651], [10.612, 6.083, 16.67], [1.672, 0.716, 24.361], [1.669, 7.717, 24.37], [6.919, 7.716, 24.363], [1.989, 5.993, 15.189], [8.11, 1.411, 19.585], [6.07, 0.667, 20.784], [5.481, 4.215, 22.835], [9.321, 9.461, 22.352], [8.131, 3.869, 20.179], [10.602, 4.406, 20.752], [1.347, 2.467, 22.547], [5.482, 7.713, 22.837], [6.543, 8.058, 16.961], [1.366, 6.036, 19.854], [2.904, 0.454, 20.504], [2.843, 4.685, 20.297], [2.066, 1.833, 14.297], [3.428, 4.494, 13.568], [9.094, 4.824, 11.272], [7.224, 4.462, 16.152], [8.329, 8.922, 19.529], [7.025, 1.574, 12.876], [3.572, 0.696, 13.896], [4.872, 8.592, 15.667], [8.58, 8.735, 17.382], [2.839, 9.536, 14.918], [8.802, 4.825, 13.876], [4.805, 5.52, 18.267], [1.094, 9.998, 15.768], [3.054, 3.333, 16.855], [1.287, 2.533, 19.272], [10.539, 2.572, 14.094], [5.022, 0.498, 15.307], [10.812, 8.332, 16.583], [2.881, 7.432, 19.982], [4.349, 1.238, 17.385], [1.089, 2.543, 17.208], [9.612, 2.691, 18.002]]}, "run_times": ["melt and quench of 2 cells with the learned potential PET-MAD, 64 runs (166 atoms): 3,130 to 5,239 s each on 4 vCPUs (AMD EPYC, Intel Xeon).", "r²SCAN relaxation in VASP, 128 runs (166 atoms): 823 to 12,157 s each on 16 vCPUs (AMD EPYC, Intel Xeon).", "HSE06 single point in VASP, 4 runs (166 atoms): 1,653 to 2,322 s each on 16 vCPUs (AMD EPYC, Intel Xeon)."]}